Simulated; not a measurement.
{"formula": "LaPd2Si2", "space_group": "I4/mmm", "property": "core-level binding energy in X-ray photoemission", "of": {"line": "La 3d5/2"}, "method": {"name": "HSE06 without the valence electrons' spin–orbit coupling, with a core electron lifted to the Fermi level on one atom in a supercell of 40 atoms, and the valence electrons relaxed (ΔSCF)", "program": "dft", "known_error": "In our tests without moments, this calculation in HSE06 put 15 measured lines of elements past Ti too low by 0.4 to 2.8 eV, so only differences between one element's crystals should be set against measurements."}, "notes": ["A real line of La is often split, since a hole can change the filling of the f shell or couple to it, and this gives only one energy for it.", "The energies are the calculation's own, with no measured line to set their scale. In the supercell, the DFT code's search for a lower state of the electrons was off. Satellites, vibrations and surfaces are left out."], "structure": {"cell": {"a": 4.293, "c": 9.927}, "sites": [["La", "2a", 0, 0, 0], ["Pd", "4d", 0, 0.5, 0.25], ["Si", "4e", 0, 0, 0.3786]], "relaxed_in": "r²SCAN", "starting_structure": "a calculated one from the Materials Project"}, "values": {"binding_energy_from_the_fermi_level_eV": 827.46, "counted_from": "the Fermi level"}, "ground_state": {"method": "r²SCAN", "program": "dft", "energy_above_hull_meV_per_atom": 0, "magnetic_order": "none"}, "notes_on_the_results": {"notes": ["The energies include −0.08 eV, by which a finer search of the k-points moves their zero in the ground state's own functional."]}, "run_times": {"this_property": ["HSE06 single point (5 atoms, 256 k-points): 26 s on 16 vCPUs (AMD EPYC).", "HSE06 ΔSCF core-level binding energy from a ground state and a spin-polarised core-hole run (40 atoms, 32 k-points): 58 min on 32 vCPUs (Intel Xeon).", "r²SCAN single point (5 atoms, 256 k-points): 5 s on 4 vCPUs (AMD EPYC).", "r²SCAN ΔSCF core-level binding energy from a ground state and a spin-polarised core-hole run, with its SCF unconverged (40 atoms, 32 k-points): 2.6 min on 16 vCPUs (AMD EPYC).", "Together these used 32 vCPU-hours."]}}